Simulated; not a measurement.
{"property": "core-level binding energies and their shifts (XPS)", "surface": "amorphous SiO₂ with 4.1 OH per nm²", "species": "What this step leaves on the surface.", "step": "First ligand exchange, on amorphous SiO₂ with 4.1 OH per nm²: SiMe₃(NEt₂) binds at O–H and loses Me as CH₄", "equation": "O–H* + SiMe₃(NEt₂) → O–SiMe₂(NEt₂)* + CH₄", "notation": "A star marks what is bound to the surface. Me is methyl and NEt₂ is diethylamido.", "molecules": ["SiMe₃(NEt₂), (diethylamino)trimethylsilane", "CH₄, methane"], "structure_from": "r²SCAN+rVV10 in our DFT code relaxed it, after a search with a learned potential. In that functional the step's energy is -2.13 eV, where a negative one is downhill. That doesn't show that the step occurs, and the product may have lower forms.", "series": ["Core levels after a step on several surfaces: SiMe₃(NEt₂) binds at X–H and loses Me as CH₄, changing the surface", "Core levels after a step on amorphous SiO₂ with 4.1 OH per nm²: Si(NEt₂)L₃ binds at O–H and loses L as HL, changing the ligand L", "Core levels after a step on amorphous SiO₂ with 4.1 OH per nm²: a precursor of Si binds at O–H and loses Me as CH₄, changing the rest of the precursor", "Core levels after a step on amorphous SiO₂ with 4.1 OH per nm²: SiMe₃(NEt₂) binds at O–H and loses L as HL, changing which ligand L reacts"], "slab": "The slab was cut from a glass that the learned potential PET-MAD-S 1.6 quenched from the melt, and that r²SCAN+rVV10 relaxed to zero stress. Its lower part is held, and the cut bonds there are capped with H or OH. That potential chose which silanols to condense, and annealed the top, and r²SCAN+rVV10 then chose among several forms. Here its cell has 60 O, 30 Si, 27 H, 6 C and N in all, on 1.45 nm², which makes 0.69 of the added species per nm². This is one patch of 1.5 nm² of one glass, whose sites differ from each other and from other patches'. It has strained small rings, and hollows about 5 Å deep. The clean face is metastable, as a rearranged form of a slab of 101 atoms lies about 1.6 eV lower in r²SCAN+rVV10.", "definition": "A binding energy is the energy that takes one electron out of that atom's core shell, with the other electrons relaxed and the nuclei held, as in the main line of an X-ray photoelectron spectrum (XPS). It counts from the clean face's vacuum level, with the substrate's own lines held where they are on the clean face, as spectra are aligned in practice. A measured spectrum counts from the sample's Fermi level, and so lies several eV lower, so it's the distances between the lines here, the substrate's included, that compare with one. A shift is this line less the other, so that a positive one is a higher binding energy. Its initial-state part is the change in the depth of the shell's Kohn–Sham level without a hole, and its final-state part is the rest, which is negative where the hole is better screened. Satellites, multiplets and vibrations are left out.", "method": "Plane-wave PAW DFT in VASP 6.6.1, in r²SCAN, HSE06 and PBEsol, all on that one structure, with a cutoff of 450 eV, real-space projectors, Gaussian smearing of 0.05 eV, the Γ point, and the Coulomb kernel cut off across the vacuum. The PAW files are O, Si_GW, H, C and N_GW. Each energy is the difference of two self-consistent total energies, with and without the hole (ΔSCF). The hole is spherical and has no spin, and the rest of the core is frozen. The runs have no spin. The electron leaves the slab. Our own classical correction turns the thin slab, with a hole in every cell, into a thick solid with one hole. It treats the hole as a charge in a layered dielectric (after Komsa and Pasquarello, Phys. Rev. Lett. 110, 095505, 2013), whose permittivity is the slab's own answer to a field in r²SCAN. With a hole the bands' fillings are held, with few or no empty bands, so VASP's warnings of too few bands and of their order are expected. The energy is minimised until a step gains under 3 meV, or for at most 16 steps (twice, if those still gain over 30), in PBEsol from the ground state's orbitals, and then in each other functional from the last one's. That aims at the state which grows out of the ground state, though where the hole pulls an empty level down, electrons can drift into it. Charges are Bader's, from critic2, and count the hole's own. They're only a rough guide to a shift, since a hole makes its atom's basin swell, and the border between two atoms of one element moves easily. So a species' gain of Bader electrons overstates what the hole draws from the slab, most of all where its atom is bonded to the surface. A bond here is a distance within about 0.4 Å of the sum of two covalent radii. For H that is 0.3 Å, so a line's fragment may be named without an H that bridges to the surface.", "scale": "The calculation gives only differences, so each functional is made to match one measured line of each element, which no shift depends on: Si 2p3/2 at 107.1 eV in SiH4 gas (our estimate from the 107.3 eV that Ozaki et al., 2016 give for Si 2p, which we take for the doublet's centre); N 1s at 405.52 eV in NH3 gas (as given by Jana and Herbert, 2023); C 1s at 290.84 eV in CH4 gas (as given by Wang and Chong, 2025); O 1s at 539.9 eV in H2O gas (as given by Ozaki et al., 2016).", "known_errors": "Our lab check was on OH, water and small molecules on oxides, half of them on TiO₂. r²SCAN missed 14 measured shifts between two lines of one element in one sample by 0.30 eV on average, or 11% of their mean size (HSE06 by 0.31 eV and PBEsol by 0.29 eV), and by 1.1 at most, and had the right sign in 14 of the 14 of 0.2 eV or more. It missed 4 distances between lines of unlike elements by 0.34 eV on average, or 0.16% (HSE06 by 0.26 eV and PBEsol by 0.53 eV), and by 0.5 at most. That met our own marks. It had no case like this one, with such a species on this sort of substrate, so these values' errors may be larger. On the molecules by which we chose the PAW files, r²SCAN's shifts differed on average from those of all-electron PySCF, whose whole core relaxes, by 0.18 eV for Si (7%; 6 molecules; 0.11 eV in the final-state part alone), 0.04 eV for N (1%; 8 molecules; 0.02 eV in the final-state part alone), 0.05 eV for C (1%; 10 molecules; 0.03 eV in the final-state part alone) and 0.03 eV for O (2%; 8 molecules; 0.05 eV in the final-state part alone). In tests on a few insulators and semiconductors, a line moved by 0.03 eV on average and 0.16 at most with the holes twice as far apart, at the same coverage (21 holes, in PBEsol); by 0.03 eV on average and 0.10 at most with a thicker slab (9 holes, in PBEsol); by 0.01 eV on average and 0.08 at most with a finer k-mesh (15 holes, in PBEsol); by 0.03 eV on average and 0.13 at most with a cutoff of 600 eV and exact projectors (9 holes, in r²SCAN). Between our thin slabs of one compound, the distance of the substrate's own lines from each other varies by up to about 0.4 eV (0.7 in SrTiO₃). No shift of a surface species from a free molecule was checked against measurements, and such a one also has the error of the face's vacuum level. The lines are for this coverage, and include the field of the species in the other cells. In three PBEsol tests outside metals, a quarter of the coverage moved a line by 0.14 to 0.37 eV, or 14 to 27% of the species' change to the vacuum level. A line also depends on its structure: bonds 0.02 Å shorter moved one molecule's Hf 4f by 0.22 eV.", "substrate": {"about": "Its own lines are of a hole on one atom near the clean slab's middle, which is only 5 Å under its outermost atoms, moved by their initial-state shifts to the mean of that element's atoms there.", "binding_energy_eV": {"Si 2p3/2": {"r²SCAN": 108.86, "HSE06": 108.91, "PBEsol": 108.59}, "O 1s": {"r²SCAN": 538.2, "HSE06": 538.17, "PBEsol": 538.16}}, "standard_deviation_of_those_atoms'_levels_in_r²SCAN_eV": {"Si": 0.18, "O": 0.16}, "electronic_permittivity_in_the_slab's_middle_in_r²SCAN": 2.3, "change_of_the_vacuum_level_from_the_clean_face's_in_r²SCAN_eV": -0.37}, "lines": [{"line": "Si 2p3/2", "atom": "Si1", "which_is": "Si in C6H16NSi, bonded to N and 2 C, and to O of the surface", "atoms_like_it_with_itself": 1, "bond_lengths_ang": {"N": [1.76], "C": [1.85, 1.86], "surface O": [1.64]}, "height_over_the_clean_face's_outermost_heavy_atom_ang": 0.9, "binding_energy_eV": {"r²SCAN": 106.96, "HSE06": 106.99, "PBEsol": 106.86}, "shifts": [{"from": "the substrate's own line", "eV": {"r²SCAN": -1.9, "HSE06": -1.92, "PBEsol": -1.73}, "initial-state_part_in_r²SCAN_eV": -1.67, "final-state_part_in_r²SCAN_eV": -0.23}, {"from": "free SiMe3(NEt2)'s Si bonded to N and 3 C", "eV": {"r²SCAN": 1.2, "HSE06": 1.21, "PBEsol": 1.1}, "initial-state_part_in_r²SCAN_eV": 1.64, "final-state_part_in_r²SCAN_eV": -0.44}], "in_r²SCAN": {"bader_charge_without_and_with_the_hole_e": [2.96, 2.49], "species'_gain_of_bader_electrons_with_the_hole": 0.2, "correction_for_the_hole's_images_already_included_eV": 2.46}}, {"line": "N 1s", "atom": "N2", "which_is": "N in C6H16NSi, bonded to 2 C and Si", "atoms_like_it_with_itself": 1, "bond_lengths_ang": {"C": [1.48, 1.48], "Si": [1.76]}, "hydrogen_bonds": ["accepted from O, 1.75 Å from the H"], "height_over_the_clean_face's_outermost_heavy_atom_ang": 0.4, "binding_energy_eV": {"r²SCAN": 404.08, "HSE06": 404.15, "PBEsol": 404.22}, "shifts": [{"from": "free SiMe3(NEt2)'s N bonded to 2 C and Si", "eV": {"r²SCAN": 0.7, "HSE06": 0.71, "PBEsol": 0.67}, "initial-state_part_in_r²SCAN_eV": 1.46, "final-state_part_in_r²SCAN_eV": -0.76}], "in_r²SCAN": {"bader_charge_without_and_with_the_hole_e": [-1.51, -1.32], "species'_gain_of_bader_electrons_with_the_hole": 0.12, "correction_for_the_hole's_images_already_included_eV": 2.43}}, {"line": "C 1s", "atom": "C3", "which_is": "C in C6H16NSi, bonded to 2 H, N and C", "atoms_like_it_with_itself": 2, "bond_lengths_ang": {"H": [1.09, 1.1], "N": [1.48], "C": [1.52]}, "height_over_the_clean_face's_outermost_heavy_atom_ang": -0.7, "binding_energy_eV": {"r²SCAN": 291.07, "HSE06": 291.11, "PBEsol": 291.03}, "shifts": [{"from": "free SiMe3(NEt2)'s C bonded to 2 H, N and C", "eV": {"r²SCAN": -0.05, "HSE06": -0.04, "PBEsol": -0.12}, "initial-state_part_in_r²SCAN_eV": 0.77, "final-state_part_in_r²SCAN_eV": -0.82}], "in_r²SCAN": {"bader_charge_without_and_with_the_hole_e": [0.39, -0.73], "species'_gain_of_bader_electrons_with_the_hole": 0.07, "range_of_the_like_atoms'_initial-state_shifts_from_this_one_eV": [0.0, 0.13], "correction_for_the_hole's_images_already_included_eV": 2.34}}, {"line": "C 1s", "atom": "C4", "which_is": "C in C6H16NSi, bonded to 3 H and Si", "atoms_like_it_with_itself": 2, "bond_lengths_ang": {"H": [1.09, 1.09, 1.09], "Si": [1.86]}, "height_over_the_clean_face's_outermost_heavy_atom_ang": 1.7, "binding_energy_eV": {"r²SCAN": 289.76, "HSE06": 289.79, "PBEsol": 289.78}, "shifts": [{"from": "free SiMe3(NEt2)'s C bonded to 3 H and Si", "eV": {"r²SCAN": 0.18, "HSE06": 0.2, "PBEsol": 0.15}, "initial-state_part_in_r²SCAN_eV": 0.72, "final-state_part_in_r²SCAN_eV": -0.54}], "in_r²SCAN": {"bader_charge_without_and_with_the_hole_e": [-0.73, -1.4], "species'_gain_of_bader_electrons_with_the_hole": 0.07, "range_of_the_like_atoms'_initial-state_shifts_from_this_one_eV": [0.0, 0.09], "correction_for_the_hole's_images_already_included_eV": 2.52}}, {"line": "C 1s", "atom": "C5", "which_is": "C in C6H16NSi, bonded to 3 H and C", "atoms_like_it_with_itself": 2, "bond_lengths_ang": {"H": [1.09, 1.09, 1.09], "C": [1.52]}, "height_over_the_clean_face's_outermost_heavy_atom_ang": -0.5, "binding_energy_eV": {"r²SCAN": 290.05, "HSE06": 290.06, "PBEsol": 290.01}, "shifts": [{"from": "free SiMe3(NEt2)'s C bonded to 3 H and C", "eV": {"r²SCAN": -0.18, "HSE06": -0.18, "PBEsol": -0.24}, "initial-state_part_in_r²SCAN_eV": 0.55, "final-state_part_in_r²SCAN_eV": -0.73}], "in_r²SCAN": {"bader_charge_without_and_with_the_hole_e": [0.01, -1.1], "species'_gain_of_bader_electrons_with_the_hole": 0.05, "range_of_the_like_atoms'_initial-state_shifts_from_this_one_eV": [0.0, 0.24], "correction_for_the_hole's_images_already_included_eV": 2.35}}, {"line": "O 1s", "atom": "O6", "which_is": "surface O bonded to Si, and to Si of the species", "atoms_like_it_with_itself": 1, "bond_lengths_ang": {"Si": [1.6], "species Si": [1.64]}, "height_over_the_clean_face's_outermost_heavy_atom_ang": -0.4, "binding_energy_eV": {"r²SCAN": 537.72, "HSE06": 537.67, "PBEsol": 537.72}, "shifts": [{"from": "the substrate's own line", "eV": {"r²SCAN": -0.48, "HSE06": -0.5, "PBEsol": -0.44}, "initial-state_part_in_r²SCAN_eV": -0.44, "final-state_part_in_r²SCAN_eV": -0.04}], "in_r²SCAN": {"bader_charge_without_and_with_the_hole_e": [-1.63, -0.91], "correction_for_the_hole's_images_already_included_eV": 2.34}}], "agreement_of_the_functionals": {"shifts_whose_sign_they_agree_on": 6, "shifts_whose_sign_they_disagree_on": 0, "other_shifts_within_0.1_eV_of_zero_in_one_or_more": 1, "their_mean_span": "0.08 eV, or 12% of the shifts' mean size"}, "clean_face's_top_atoms'_binding_energies_in_r²SCAN_eV": ["O bonded to H and Si, 0.0 Å deep: 537.80", "O bonded to H and Si, 0.4 Å deep: 538.92", "Si bonded to 4 O, 1.7 Å deep: 108.88", "O bonded to 2 Si, 2.8 Å deep: 538.15"], "structure": {"about": "In Å, with z along the outward normal. The atoms with lines are numbered, and the rest of the species and the slab's nearest atoms follow.", "cell_ang": [[12.048, 0.0, 0.0], [-0.184, 12.041, 0.0], [0.0, 0.0, 24.0]], "atoms": ["Si1 0.00 0.00 0.00", "N2 0.89 1.43 -0.51", "C3 1.80 1.31 -1.66", "C4 1.01 -1.35 0.78", "C5 3.20 0.74 -1.41", "O6 -0.60 -0.71 -1.35", "H 1.73 -1.76 0.07", "H 1.55 -1.05 1.67", "H 0.34 -2.17 1.06", "C -1.38 0.57 1.09", "H -1.02 1.02 2.02", "H -2.02 -0.27 1.36", "H -2.01 1.31 0.59", "C 2.20 1.77 1.68", "C 1.37 2.36 0.54", "H 2.60 2.58 2.29", "H 1.59 1.14 2.33", "H 3.04 1.18 1.31", "H 0.50 2.87 0.97", "H 1.95 3.14 0.03", "H 1.29 0.71 -2.41", "H 1.91 2.31 -2.10", "H 3.80 1.39 -0.78", "H 3.16 -0.25 -0.96", "H 3.72 0.65 -2.37", "Si -1.54 -0.95 -2.62", "H -0.15 2.68 -1.14", "O 1.94 2.86 -4.54", "O -1.13 0.15 -3.73", "O -1.29 -2.48 -3.19", "O -3.09 -0.71 -2.27", "O -0.76 3.46 -1.32", "H -2.56 3.19 -1.24", "O 2.14 0.18 -4.91", "H -4.34 2.02 -1.05", "O -4.61 1.08 -0.94", "Si 1.39 4.39 -4.41", "O -5.62 -0.97 -2.18", "Si 1.50 1.58 -5.48", "O 3.14 -2.15 -3.84", "O -3.49 3.38 -1.49", "O -0.11 4.35 -3.78", "O 2.17 5.46 -3.45", "Si 2.21 -1.45 -4.98", "Si -0.62 4.76 -2.27", "O -9.38 -4.29 -2.24", "O -7.10 -3.08 -2.18", "O -0.11 1.57 -5.59"]}, "run_times": ["the ground state of a slab in VASP, in PBEsol and then r²SCAN and then HSE06, with its answer to a field (124 atoms): 1,073 s on 16 vCPUs (AMD EPYC).", "a core hole of a slab in VASP, in PBEsol and then r²SCAN and then HSE06, 6 runs (124 atoms): 526 to 647 s each on 16 vCPUs (AMD EPYC, Intel Xeon)."]}